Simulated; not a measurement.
{"formula": "Ba2SrSeO6", "space_group": "Fm-3m", "property": "point defect", "of": {"defect": "V on Sr's site"}, "method": {"name": "HSE06 supercell at one k-point, with the atoms held where r²SCAN left them after a search in PBEsol, and corrected for its size", "program": "VASP 6.6.1, with our DFT code for the band gap and the permittivities, and pydefect 0.10.1 for the correction", "known_error": "Twelve levels of V to Ni in five semiconductors, none an oxide or halide, lay 0.2 eV too near the valence band on average and up to 0.75."}, "notes": ["Where V has a partly filled d or f shell, its levels are less sure, since its structures and spins come from semilocal functionals, and a hybrid too can misplace such a shell.", "Only the nearest neighbours are listed, so longer bonds may be left out.", "The remaining notes are on the crystal's structure and ground state.", "The gap in r²SCAN is typically 20 to 30% too narrow, by our tests."], "caution": "Some of these results are doubtful; see the notes after them.", "values": {"host_band_gap_eV": 4.57, "stable_charges": [3, 1, -1, -3], "further_charges_may_be_stable": true, "transition_levels": [{"charges": "+3/+1", "above_valence_band_eV": 2.88, "below_conduction_band_eV": 1.68}, {"charges": "+1/-1", "above_valence_band_eV": 3.1, "below_conduction_band_eV": 1.46}, {"charges": "-1/-3", "above_valence_band_eV": 3.12, "below_conduction_band_eV": 1.45}]}, "structure": {"cell": {"a": 8.379}, "sites": [["Ba", "8c", 0.25, 0.25, 0.25], ["Sr", "4a", 0, 0, 0], ["Se", "4b", 0.5, 0.5, 0.5], ["O", "24e", 0.2838, 0, 0]], "relaxed_in": "r²SCAN", "starting_structure": "a calculated one from the Materials Project"}, "ground_state": {"method": "r²SCAN", "program": "our DFT code", "energy_above_hull_meV_per_atom": 0, "magnetic_order": "none"}, "notes_on_the_results": {"notes": ["Charges from +3 to −3 were calculated, in a supercell of 60 atoms whose images lie 10.3 Å apart. There, at one mean-value k-point, away from Γ, VASP relaxed 40 defect structures with PBEsol, and then, with r²SCAN, the best at each charge that the defect held. A relaxation stops, often at its first step in the second functional, once it is predicted to gain under 4 meV more in the first or 8 meV in the second, and that gain is counted. One that runs out of steps may have up to 50 meV left. The size correction (after Kumagai and Oba) uses a static permittivity of 16.8.", "VASP then ran HSE06 on seven of the defect's structures and on the perfect cell, with the atoms held. Those are the states that were stable in r²SCAN or might become so, with any other spin that lay lowest in PBEsol but that neither of the two could hold, and the hybrid hasn't tested any other charge. The valence-band top is the perfect cell's highest level, moved by r²SCAN's step from its k-point to the true top, and the gap of 4.6 eV is HSE06's by our DFT code.", "As the Fermi level rises through the gap, the defect's charge goes from +3 to +1, then −1, then −3. (+3/+1) lies 2.88 eV above the valence-band top and 1.68 eV below the conduction-band bottom. It takes more than one electron at once (negative U), and there the charge +2 lies 0.16 eV higher. (+1/−1) lies 3.10 eV above the valence-band top and 1.46 eV below the conduction-band bottom. It takes more than one electron at once, but there the charge 0 lies 0.05 eV higher, so near that a negative U isn't shown. (−1/−3) lies 3.12 eV above the valence-band top and 1.45 eV below the conduction-band bottom. It takes more than one electron at once, but there the charge −2 lies 0.04 eV higher, so near that a negative U isn't shown.", "Counting from the valence-band top, the study from r²SCAN's energies, in the same gap, has (+3/+1) at 2.80 eV; (+1/0) at 2.99 eV; (0/−1) at 3.06 eV; (−1/−2) at 3.08 eV; (−2/−3) at 3.12 eV.", "At a charge of +3, it has 4 O at 1.73 Å, where Sr had 6 O at 2.38 Å (of which 2 O are now 2.74 Å away), and lies 0.4 Å off the site, and 2 O atoms have moved 0.8 Å towards the defect's site. At a charge of +1, it has 4 O at 1.72 Å, where Sr had 6 O at 2.38 Å (of which 2 O are now 2.70 to 2.74 Å away), and lies 0.4 Å off the site, and 2 O atoms have moved 0.7 to 0.9 Å towards the defect's site. At a charge of −1, it has 5 O at 1.70 to 2.54 Å, where Sr had 6 O at 2.38 Å (of which 1 O is now 2.74 Å away), and lies 0.4 Å off the site, and 2 O atoms have moved 0.7 to 0.9 Å towards the defect's site. At a charge of −3, it has 5 O at 1.70 to 2.57 Å, where Sr had 6 O at 2.38 Å (of which 1 O is now 2.92 Å away), and lies 0.5 Å off the site, and 3 O atoms have moved 0.8 to 0.9 Å towards the defect's site.", "At a charge of +3, HSE06 leaves a force of 1.1 eV/Å, net of any in the perfect cell, on an atom, so that state might gain up to some tenths of an eV by relaxing.", "In r²SCAN another spin lay about as low at a charge of −1. The hybrid may not have been run with that spin, so such a charge may be more stable than it seems here.", "HSE06 often makes so wide a gap too narrow, by a few tenths of an eV or, in the widest, by over 2 eV, so levels may lie further from one edge or both than is given, and one just inside the true gap may be missed."]}, "run_times": {"this_property": ["Our DFT code, r²SCAN single point (10 atoms, 4×4×4 k-mesh): 4 s on 4 vCPUs (AMD EPYC 9R45).", "Our DFT code, HSE06 single point with band energies (10 atoms, 4×4×4 k-mesh, bands at 1 k-point): 20 s on 16 vCPUs (Intel Xeon).", "Our DFT code, r²SCAN single point with band energies (10 atoms, 5×5×5 k-mesh, bands at 4 k-points): 9 s on 4 vCPUs (Intel Xeon).", "Our DFT code, r²SCAN DFPT Γ-point phonons, permittivity and Born charges with their ground state (10 atoms, 4×4×4 k-mesh, further k-points of its own for the field's response): 54 s on 4 vCPUs (Intel Xeon Platinum 8488C).", "pydefect, finite-size charge corrections, 52 runs: 1 to 3 s each on 4 vCPUs, summing to 2.0 min.", "Its runs, timed or not, include those on the perfect crystal, and the semilocal search for the defect's structures."]}}